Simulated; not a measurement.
{"formula": "AgInSn2Se6", "space_group": "C2/c", "property": "relaxed structure and formation energy", "method": {"name": "r²SCAN+rVV10", "program": "dft"}, "notes": ["A learned potential took the relaxation's first steps, and DFT finished it. No distortion of lower symmetry was looked for, except any that an order of spins or orbitals brings, so the crystal may be unstable against one.", "The values with spin–orbit coupling rest on a further run, with no atom moved. All the others leave it out.", "The hull is built from a list of measured and predicted phases of these elements, in the same method. Most of those were relaxed by a learned potential and then loosely by DFT, which in a few left the potential's cell as it was.", "In our tests the cohesive energies of 22 transition metals missed by 0.4 eV per atom on average, and a compound carries its elements' errors in proportion.", "A label such as Se1 counts that element's sites, in the structure's order.", "The formation energy is relative to fcc Ag, fcc In, grey Sn and trigonal Se.", "Our list of phases has no other structure of this formula, so none was compared.", "r²SCAN+rVV10 puts Cu's and Ag's filled d levels too high, so such a compound's gap is typically 0.6 to 1.1 eV too narrow, and can close."], "caution": "Some of these results are doubtful; see the notes after them.", "values": {"formation_energy_eV_per_atom": -0.358, "energy_above_hull_meV_per_atom": 108, "cohesive_energy_eV_per_atom": 3.25, "band_gap_eV": 0.68, "gap_is_direct": false, "least_direct_gap_eV": 0.93, "density_g_per_cm3": 5.42, "volume_Å3_per_atom": 28.61, "magnetic_order": "none", "formation_energy_with_spin_orbit_eV_per_atom": -0.355, "band_gap_with_spin_orbit_eV": 0.68, "least_direct_gap_with_spin_orbit_eV": 0.9, "dimensions_of_bonding": 3, "is_polar": false, "nearest_neighbours_Å": {"Sn–Se": 2.54, "Ag–Se": 2.61, "In–Se": 2.61}, "neighbours": {"Ag": "6 Se (2 at 2.61, 2 at 2.83 and 2 at 3.36 Å) [AgSe₆ octahedron, uneven bonds, angles 68 to 110°; 2 more Se at 3.95 Å]", "In": "4 Se (2 at 2.61 and 2 at 2.63 Å) [InSe₄, with angles of 93, 101, 114 and 154°]", "Sn": "4 Se at 2.54 to 2.58 Å [SnSe₄, with angles of 96 to 120°]", "Se1": "1 Sn at 2.54 Å, 1 In at 2.63 Å and 1 Ag at 2.83 Å", "Se2": "2 Sn at 2.55 and 2.58 Å (106° apart) and 1 Ag at 3.36 Å", "Se3": "1 Sn at 2.56 Å, 1 In at 2.61 Å and 1 Ag at 2.61 Å"}, "shortest_distances_of_other_pairs_Å": {"Ag–In": 3.59, "Ag–Sn": 3.95}, "lowest_mixture_of_other_formulas": [{"formula": "SnSe2", "space_group": "P-3m1", "share_of_atoms": 0.6, "formation_energy_eV_per_atom": -0.443, "structure_is_from": "the Materials Project"}, {"formula": "AgInSe2", "space_group": "I-42d", "share_of_atoms": 0.4, "formation_energy_eV_per_atom": -0.499, "structure_is_from": "the Materials Project"}], "energy_above_that_mixture_meV_per_atom": 108}, "structure": {"cell": {"a": 13.809, "b": 12.457, "c": 7.162, "beta": 111.74}, "sites": [["Ag", "4e", 0, 0.197, 0.25], ["In", "4e", 0, 0.8184, 0.25], ["Sn", "8f", 0.1975, 0.4204, 0.2217], ["Se", "8f", 0.1073, 0.0661, 0.5857], ["Se", "8f", 0.1166, 0.4206, 0.4932], ["Se", "8f", 0.1432, 0.2286, 0.0985]], "relaxed_in": "r²SCAN+rVV10", "before_relaxation": {"source": "a calculated one from the Alexandria database", "space_group": "C2/c", "cell": {"a": 14.141, "b": 13.022, "c": 7.305, "beta": 113.14}, "sites": [["Ag", "4e", 0, 0.2024, 0.25], ["In", "4e", 0, 0.8173, 0.25], ["Sn", "8f", 0.2018, 0.4201, 0.2181], ["Se", "8f", 0.1017, 0.0694, 0.5833], ["Se", "8f", 0.1201, 0.4288, 0.4811], ["Se", "8f", 0.1408, 0.233, 0.1034]]}}, "notes_on_the_results": {"notes": ["With a gap as narrow as this crystal's, r²SCAN+rVV10 can put the wrong valley lowest, as it does in Ge.", "Through its 6 Se, Ag shares edges with 2 In and 2 Sn, and corners with 4 Sn. Through its 4 Se, In shares edges with 2 Ag, and corners with 4 Sn. Through its 4 Se, Sn shares an edge with 1 Ag, and corners with 2 Ag, 2 In and 2 Sn (Sn–Se–Sn 106°).", "No moments survive from a start with parallel spins.", "The band gap is indirect, from the zone-boundary point k = (1, 0, 0) to Γ. The least direct gap lies at Γ. Here k is in the reciprocal axes of the conventional cell."], "on_the_method": {"known_error": "On compounds with a large volume per atom in our tests, it missed measured formation enthalpies by 0.06 eV per atom and volumes by 1.7% on average. Its competing phases and elements may have used any of our builds. Put on one zero, their energies agreed within 0.13 meV per atom in nine of ten, but about one magnetic run in fifty ended in another state."}}, "run_times": {"relaxation_and_ground_state": ["The learned potential PET-MAD, first guess at the structure, which DFT may not use (20 atoms): 12 s on 4 vCPUs (AMD EPYC).", "r²SCAN+rVV10 single point, 3 runs (20 atoms): from 8 s (18 k-points, spin-polarised) to 48 s (96 k-points) on 16 vCPUs, summing to 71 s.", "r²SCAN+rVV10 single point (20 atoms, 24 k-points): 15 s on 4 vCPUs (Intel Xeon).", "r²SCAN+rVV10 relaxation (20 atoms, 36 k-points, 9 steps): 49 s on 16 vCPUs (Intel Xeon).", "r²SCAN+rVV10 single point with band energies, 2 runs (20 atoms, 45 k-points): 18 s (bands at 19 k-points) and 50 s (bands at 107 k-points) on 16 vCPUs (Intel Xeon).", "r²SCAN+rVV10+SOC single point with band energies (20 atoms, 24 k-points, bands at 12 k-points): 45 s on 16 vCPUs (Intel Xeon).", "Together these used 64 vCPU-minutes."]}}